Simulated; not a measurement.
{"formula": "BiFeCr2O8", "space_group": "C2/m", "property": "relaxed structure and formation energy", "method": {"name": "r²SCAN+U (U = 2.5 eV on Fe and 1 eV on Cr)", "program": "dft", "known_error": "On oxides and halides with a U in our tests, it missed measured formation enthalpies by 0.03 eV per atom and volumes by 1% on average. Its competing phases and elements may have used any of our builds. Put on one zero, their energies agreed within 0.13 meV per atom in nine of ten, but about one magnetic run in fifty ended in another state."}, "notes": ["A learned potential took the relaxation's first steps, and DFT finished it. No distortion of lower symmetry was looked for, except any that an order of spins or orbitals brings, so the crystal may be unstable against one.", "The values with spin–orbit coupling rest on a further run, with no atom moved and the spins started along c. All the others leave it out. In our tests on four compounds of Pb, formation energies lay 0.12 eV per atom below measured enthalpies on average without the coupling, and 0.03 below with it.", "The hull is built from a list of measured and predicted phases of these elements, in the same method. Most of those were relaxed by a learned potential and then loosely by DFT, which in a few left the potential's cell as it was.", "The energies of the metals with a U, and of O₂, F₂ and Cl₂, each have a shift that is fitted to measured formation enthalpies.", "A label such as O1 counts that element's sites, in the structure's order.", "The formation energy is relative to rhombohedral Bi, Fe's fitted energy, Cr's fitted energy and O₂'s fitted energy.", "Our list of phases has no other structure of this formula, so none was compared.", "In our tests on oxides, the gap in r²SCAN with a U missed measured ones by 0.5 eV on average, and was about as often too wide as too narrow.", "r²SCAN+U can choose the wrong magnetic order, or give one to a crystal that really has none."], "caution": "Some of these results are doubtful; see the notes after them.", "structure": {"cell": {"a": 6.575, "b": 6.484, "c": 6.102, "beta": 91.35}, "sites": [["Bi", "2a", 0, 0, 0], ["Fe", "2c", 0, 0, 0.5], ["Cr", "4i", 0.4956, 0, 0.7382], ["O", "4i", 0.3171, 0, 0.5068], ["O", "4i", 0.32, 0, 0.0035], ["O", "8j", 0.002, 0.2061, 0.7378]], "relaxed_in": "r²SCAN+U (U = 2.5 eV on Fe and 1 eV on Cr)", "before_relaxation": {"source": "a calculated one from the Alexandria database", "space_group": "C2/m", "cell": {"a": 6.669, "b": 6.595, "c": 6.214, "beta": 91.53}, "sites": [["Bi", "2a", 0, 0, 0], ["Fe", "2c", 0, 0, 0.5], ["Cr", "4i", 0.4952, 0, 0.7393], ["O", "4i", 0.3149, 0, 0.5064], ["O", "4i", 0.3219, 0, 0.0043], ["O", "8j", 0.0042, 0.2046, 0.7352]]}}, "values": {"formation_energy_eV_per_atom": -1.618, "energy_above_hull_meV_per_atom": 118, "band_gap_eV": 0.24, "gap_is_direct": false, "least_direct_gap_eV": 0.28, "density_g_per_cm3": 6.34, "volume_Å3_per_atom": 10.84, "magnetic_order": "ferrimagnetic", "kind_of_order_is_decided_in_this_method": true, "net_moment_μB_per_formula_unit": 1.0, "formation_energy_with_spin_orbit_eV_per_atom": -1.579, "band_gap_with_spin_orbit_eV": 0.24, "dimensions_of_bonding": 3, "is_polar": false, "nearest_neighbours_Å": {"Cr–O": 1.81, "Fe–O": 1.97, "Bi–O": 2.08}, "neighbours": {"Bi": "6 O (4 at 2.08 and 2 at 2.10 Å) [BiO₆ octahedron, angles 80 to 100°]", "Fe": "6 O (4 at 1.97 and 2 at 2.08 Å) [FeO₆ octahedron, angles 85 to 95°]", "Cr": "6 O at 1.81 to 2.01 Å [CrO₆ octahedron, uneven bonds, angles 73 to 105°]", "O1": "2 Cr at 1.81 and 1.96 Å and 1 Fe at 2.08 Å", "O2": "2 Cr at 1.97 and 2.01 Å and 1 Bi at 2.10 Å", "O3": "1 Cr at 1.91 Å, 1 Fe at 1.97 Å and 1 Bi at 2.08 Å"}, "shortest_distances_of_other_pairs_Å": {"Cr–Cr": 2.91, "Bi–Fe": 3.05, "Fe–Cr": 3.54, "Bi–Cr": 3.61}, "lowest_mixture_of_other_formulas": [{"formula": "Bi3FeCr2O12", "space_group": "C2/c", "share_of_atoms": 0.5, "formation_energy_eV_per_atom": -1.606, "structure_is_by_analogy": true}, {"formula": "CrO2", "space_group": "P4_2/mnm", "share_of_atoms": 0.25, "formation_energy_eV_per_atom": -2.077, "structure_is_from": "the Materials Project"}, {"formula": "Fe2Cr3O12", "space_group": "Pbcn", "share_of_atoms": 0.157, "formation_energy_eV_per_atom": -1.631, "structure_is_from": "the Materials Project"}, {"formula": "Fe2O3", "space_group": "R-3c", "share_of_atoms": 0.093, "formation_energy_eV_per_atom": -1.703, "structure_is_from": "the Materials Project"}], "energy_above_that_mixture_meV_per_atom": 118}, "notes_on_the_results": {"notes": ["Through its 6 O, Bi shares edges with 2 Fe, and corners with 8 Cr. Through its 6 O, Fe shares edges with 2 Bi, and corners with 8 Cr. Through its 6 O, Cr shares edges with 2 Cr, and corners with 4 Bi and 4 Fe.", "Occupations of the d shells' natural orbitals, out of 1 for each spin, with U = 1 eV on Cr and 2.5 eV on Fe: Fe, majority 1.00 × 2, 0.99 × 3 and minority 0.27, 0.23, 0.11 × 2, 0.05; Cr, majority 0.97, 0.94, 0.48, 0.41, 0.35 and minority 0.33, 0.29, 0.19, 0.13, 0.10.", "The electrons with a U may settle in several states, and this is the lowest that a search found in this cell.", "The band gap is indirect, from a point near k = (0.5, 0, 0.39) to a point near k = (0.33, 0, −0.44). At their nearest, the two edges' k-points lie 0.24 Å⁻¹ apart. Both edges of the gap belong to the minority spin. The least direct gap within one spin lies at a point near k = (0.43, 0, 0.45). Here k is in the reciprocal axes of the conventional cell.", "Spin–orbit coupling changes the gap by at most a third, and on average narrows the direct gaps by under a third of the least one, so the bands are taken not to be inverted by it."]}, "run_times": {"relaxation_and_ground_state": ["The learned potential PET-OMat, first guess at the structure, which DFT may not use (12 atoms): 8 s on 4 vCPUs (AMD EPYC).", "r²SCAN+U single point, 18 runs (12 atoms): from 9 s (36 k-points, spin-polarised, light settings) to 29 s (75 k-points, spin-polarised) on 4 vCPUs (AMD EPYC), summing to 5.0 min.", "r²SCAN+U single point, 20 runs (spin-polarised): from 8 s (12 atoms, 192 k-points, light settings) to 23 s (24 atoms, 98 k-points, light settings) on 16 vCPUs, summing to 4.1 min.", "r²SCAN+U search for the lowest filling of the orbitals, 3 runs (12 atoms, 30 k-points, spin-polarised, light settings): 11 to 59 s each on 4 vCPUs (AMD EPYC), summing to 1.7 min.", "r²SCAN+U relaxation, 6 runs (spin-polarised): from 13 s (12 atoms, 300 k-points, 2 steps) to 33 s (24 atoms, 96 k-points, 9 steps) on 16 vCPUs (AMD EPYC), summing to 2.0 min.", "r²SCAN+U single point with band energies, 3 runs (12 atoms, 300 k-points, spin-polarised): from 13 s (bands at 21 k-points) to 18 s (bands at 245 k-points) on 16 vCPUs (AMD EPYC), summing to 45 s.", "r²SCAN+U single point with band energies (12 atoms, 96 k-points, bands at 21 k-points, spin-polarised): 18 s on 4 vCPUs (AMD EPYC).", "r²SCAN+U+SOC single point with band energies, 2 runs (12 atoms, 96 k-points): 22 s (bands at 21 k-points) and 22 s (with a search for the band edges over many further k-points) on 16 vCPUs (AMD EPYC).", "Together these used 2.5 vCPU-hours."]}}